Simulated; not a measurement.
{"fragment": "SiBr2", "formula": "SiBr2", "face": "C49-TiSi₂(021)", "about": "Part of a network of reactions for the thermal atomic layer deposition of TiSi2 on itself. The slab was cut from the crystal at rev-vdW-DF2's lattice (a = 3.537, b = 13.585, c = 3.572 Å), and is 8.6 Å thick, with its lowest 56% of atoms held and Si outermost. In rev-vdW-DF2 it had the lowest surface energy, by only 0.1%, of 34 endings of 9 low-index faces that aren't polar, each in its smallest cell, at chemical potentials midway between those of the film's equilibria with its two neighbouring solids. In rev-vdW-DF2's tests of this slab with Cl, CO and an adatom, a finer k-mesh than the energies' moved an energy of adsorption by up to 0.010 eV (0.7%), a wider cell (where the site was the same) by 0.01 eV (0.8%), and more held layers by 0.04 eV (3.3%), where the percentages are of those energies' mean size. By rev-vdW-DF2's static energies this ending would take up more Si even at the film's Si-poor limit, so a lone fragment here binds to a face that would probably be partly covered. The solid TiSi2 of a cycle's reactions is the usual form, against which this one's static energy is -0.015 eV an atom in rev-vdW-DF2. The film is taken to be this form of the crystal, though it may grow in another, or be amorphous.", "method": "Plane-wave PAW DFT. rev-vdW-DF2 made the structures and vibrations, from starts that learned potentials proposed, and r²SCAN+rVV10, optB88-vdW and RPBE are single points on those structures. optB88-vdW is close kin to rev-vdW-DF2, so their agreement shows little, and RPBE has no dispersion, so it binds large fragments too weakly. A star marks what is adsorbed. Each fragment is alone in its cell on a clean face, where a film that grows is crowded and rough. Energies are electronic, with no zero-point energy unless they say so. The slab is Ti30Si60, with its lowest 50 atoms held, in a cell of 1.36 nm² by 25 Å, with a dipole correction. Its k-mesh is 2×2 shifted for structures and 3×3 for energies, which are extrapolated from a Gaussian smearing of 0.2 eV. Each energy had a search for lower electronic states. rev-vdW-DF2's also tested for a magnet, and the other methods have spin only where it found one. Free molecules and solids were relaxed in rev-vdW-DF2 too, in cells and meshes of their own, and each method has one cutoff for them and the slab. Atoms count as bonded within 1.22 times the sum of their covalent radii plus 0.1 Å, and hollows of different stacking aren't told apart. Wavenumbers are with the slab held still, so by the reduced mass the stretch of a bond to one of its atoms is too low, by up to about half where that atom is much the lighter.", "search": "The learned potential PET-MAD relaxed 112 starts, which were made by docking it at random sites. It then tried 64 changes to the lowest. Another learned potential relaxed 144 more starts. DFT relaxed 5 of the proposed structures.", "known_errors": ["Against 9 binding energies of H, O and small molecules on Ru, Rh and Ir, derived from measurements, the mean absolute error was 0.33 eV (29% of the mean size) in rev-vdW-DF2, 0.49 (43%) in r²SCAN+rVV10, 0.33 (29%) in optB88-vdW and 0.29 (25%) in RPBE. In rev-vdW-DF2, all of them were too strong. RPBE's error is mostly that of NH₃ and two alkanes, which it binds too weakly or not at all. In rev-vdW-DF2, 7 differences between them of over 0.2 eV (0.61 on average) were 25% off, and 100% had the right sign. So rev-vdW-DF2 missed our pass mark (0.2 eV and 25%, with differences under 50% off and 85% right in sign). Trends between faces are barely tested. No measured case had a halogen, a precursor or a large ligand, or was on Mo or a compound.", "A random 75 early fragments were searched again, about three times as hard and from another seed. In rev-vdW-DF2 that found a state over 0.1 eV lower (3% of a mean formation energy) in 6 of them, by at most 0.8 eV. The larger ones among them had had about 50 to 65 starts on PET-MAD, where later ones have 112."], "first_starts_that_became_something_else_on_PET-MAD": {"SiBr* + Br*": 35, "2 Br* + Si*": 5}, "adsorption_energy_eV": {"reaction": "SiBr2(g) → SiBr2*", "rev-vdW-DF2": -2.17, "r²SCAN+rVV10": -2.56, "optB88-vdW": -2.13, "RPBE": -1.46, "range": "1.10 eV, 53% of their mean size (0.43 eV without RPBE)", "signs": "agree"}, "formation_energy_eV": {"reaction": "2 HBr(g) + SiH4(g) → SiBr2* + 3 H2(g)", "rev-vdW-DF2": -2.39, "r²SCAN+rVV10": -2.5, "optB88-vdW": -2.4, "RPBE": -1.6, "range": "0.90 eV, 40% of their mean size (0.11 eV without RPBE)", "signs": "agree"}, "desorption": {"about": "Whole, by detailed balance with an ideal gas, assuming that every collision sticks with no barrier, on 15 sites a nm². It may react sooner. The adsorbate's atoms vibrate harmonically on a rigid slab, with imaginary modes and those under 50 cm⁻¹ raised to that, which understates the entropy of what is loosely bound.", "°C": [200, 300, 400], "rev-vdW-DF2_zero_point_change_on_adsorbing_eV": 0.04, "free_energy_of_adsorption_at_10_Pa_eV": {"rev-vdW-DF2": [-0.83, -0.57, -0.3], "r²SCAN+rVV10": [-1.21, -0.95, -0.69], "optB88-vdW": [-0.79, -0.52, -0.26], "RPBE": [-0.12, 0.15, 0.41]}, "log10_rate_constant_per_s": {"rev-vdW-DF2": [-5.1, -1.2, 1.4], "r²SCAN+rVV10": [-9.2, -4.6, -1.5], "optB88-vdW": [-4.6, -0.9, 1.7], "RPBE": [2.5, 5.0, 6.7], "range": [11.7, 9.6, 8.2], "range_without_RPBE": [4.6, 3.7, 3.2]}}, "in_rev-vdW-DF2": {"bonded": "Si to 2 Si", "bonds_to_the_slab_Å": {"Si2–Si(s)": [2.39, 2.39]}, "own_bonds_Å": {"Br1–Si2": 2.27, "Si2–Br3": 2.28}, "bader_charge_e": -0.2, "bader_charges_e": {"Br1": -0.64, "Si2": 1.06, "Br3": -0.62}, "work_function_eV": {"clean": 4.95, "with_it": 5.1}, "largest_move_of_a_slab_atom_Å": 0.12, "wavenumbers_cm-1": "31 33 41 75 81 146 275 368 399", "poses_and_their_eV_above_it_on_the_structures_mesh": [["Si to 2 Si", 0.0], ["Si to 2 Si", 0.1], ["Br to 1 Ti; Si to 2 Si and 1 Ti", 0.16], ["Si to 1 Si and 1 Ti", 0.17]], "structure_Å": "Br1 0.00 0.00 2.82; Si2 -1.11 -1.28 1.32; Br3 -2.30 -2.66 2.70; Si(s) -2.51 -0.25 -0.33; Si(s) 0.11 -2.52 -0.33"}, "doubts": ["Some of these results are doubtful; see the notes after them."], "notes_on_the_results": {"doubts": ["In DFT 1 of its 5 starts didn't stay whole, and the lowest of those became SiBr* + Br*, so this minimum may be a high and short-lived one, whose energy is no guide to how strongly the face binds it."]}, "run_times": ["a search for a fragment's poses with the learned potential PET-MAD (93 atoms): 383 s on 16 vCPUs (AMD EPYC).", "relaxations with a learned potential, and not DFT (93 atoms): 16 s on one shared H100.", "rev-vdW-DF2 relaxation of a slab, 6 runs (90 to 93 atoms): 52 to 217 s each on 16 vCPUs (AMD EPYC, Intel Xeon).", "rev-vdW-DF2 single point on a slab, with a search for lower electronic states, 3 runs (90 to 93 atoms): 31 to 285 s each on 16 vCPUs (AMD EPYC, Intel Xeon).", "r²SCAN+rVV10 single point on a slab, with a search for lower electronic states, 2 runs (90 to 93 atoms): 119 to 191 s each on 16 vCPUs (AMD EPYC, Intel Xeon).", "optB88-vdW single point on a slab, with a search for lower electronic states, 2 runs (90 to 93 atoms): 33 to 117 s each on 16 vCPUs (AMD EPYC, Intel Xeon).", "RPBE single point on a slab, with a search for lower electronic states, 2 runs (90 to 93 atoms): 42 to 44 s each on 16 vCPUs (AMD EPYC).", "rev-vdW-DF2 force constants of an adsorbate by finite differences in the DFT code (93 atoms): 250 s on 16 vCPUs (AMD EPYC)."]}